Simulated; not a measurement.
{"property": "how strain changes a hop's barrier", "host": "zinc-blende GaP", "formula": "GaP", "defect": "As on a site of P paired with a vacancy of P", "symbol": "As_P–v_P", "method": "Plane-wave PAW DFT, in a supercell of 256 sites with one k-point away from Γ, Gaussian smearing of 0.01 eV and no symmetry, at 0 K and without vibrations, dispersion or spin–orbit coupling. The starts are the lowest form and the highest saddle of the lowest path for long-range travel that a search with elastic bands had found in r²SCAN, without strain and with an older build. That path keeps the vacancy within 5.4 Å of the guest. r²SCAN relaxed the atoms to 0.005 eV/Å without strain, and to 0.01 at each strain of the series. The saddle, to twice those forces, came from a minimum-mode search that tested its curvature and order once but not its ends, and was mostly followed by relaxations across that mode and our own Newton steps along it. HSE06 and PBEsol each moved the atoms again, without strain. Each method has its own lattice and elastic constants, and its cutoff's middle is 450 eV in r²SCAN, 390 eV in HSE06 and 390 eV in PBEsol. Each relaxed cell was searched for lower electronic states. A strained one starts from the unstrained structure and magnetic order, so another form may come lower under strain. Dipoles come from the stress less the perfect supercell's, averaged over the defect's own symmetry. Charged formation energies have Kumagai and Oba's correction, with r²SCAN's static permittivity and its slope in the strain. Their dipoles take the band edge's own slope, in place of the program's estimated offset. A barrier is a plain difference of energies.", "known_error": "This kind missed its check against measurements. The main methods missed five measured migration volumes, all small, by 93% of their mean size on average. Only one was in a host with a gap, germanium, where r²SCAN has the right sign but over twice the size. No saddle's anisotropy was checked. A migration volume can depend on the supercell's size, mostly in oxides and Ge. In r²SCAN a larger supercell changed 13 of 77 migration volumes by over 10% and 0.5 Å³, with a median of 19% among those. Ten of them were among the 32 in oxides, and two among the five in Ge.", "definitions": "Strain and stress are positive in tension. The conventional cell's a lies along x and its b in the plane of x and y, and tensors are listed as xx, yy, zz, yz, xz and xy. The elastic dipole is minus the formation energy's slope in the strain, with the atoms' chemical potentials fixed. The relaxation volume is that energy's slope in the pressure, where 1 Å³ is 6.24 meV/GPa. It's the crystal's change of volume at a fixed number of sites. An atom's listed neighbours are only its nearest, and may leave out bonds that are over about a tenth longer. So these volumes and the series leave out the new site that a vacancy's atom may take elsewhere, which its formation volume and enthalpy would include. A charged defect's values depend on where its electrons go, and have the Fermi level tied to the valence band's top unless they name the conduction band. Where a strain splits either edge, dipoles and slopes take its mean. The barrier is the saddle's energy over the lowest form's, which needn't lie beside it, and leaves out the defect's formation. The migration dipole is the saddle's less the mean over the lowest form's orientations, and a positive migration volume means that pressure raises the barrier. Under biaxial strain the crystal is a film on the named plane with a free face, and under uniaxial stress a bar along the named direction with free sides, both by linear elasticity. Slopes are for the printed orientation under each equivalent plane or direction. The series takes at each sign the one that lowers the energy most, as if the defect could turn, and does so for the form and the saddle separately, so it gives the easiest copy of this hop, which needn't be enough for long-range travel. The barrier's slopes hold only while a strain splits the lowest form's orientations by less than kT.", "notes": ["This charge needn't be the stable one at a given Fermi level.", "The series changes the barrier by more than the margin at which the search met another saddle on this path. No such rival was strained, so at the larger strains this needn't be the barrier to travel."], "host_crystal": {"space_group": "F-43m", "a_b_c_Å": {"r²SCAN": [5.452, 5.452, 5.452], "HSE06": [5.465, 5.465, 5.465], "PBEsol": [5.438, 5.438, 5.438]}, "volume_per_atom_Å3": {"r²SCAN": 20.26, "HSE06": 20.4, "PBEsol": 20.1}, "bulk_modulus_GPa": {"r²SCAN": 88, "HSE06": 88, "PBEsol": 85}, "elastic_constants_in_r²SCAN_GPa": {"C11": 142, "C12": 61, "C44": 73}, "band_gap_eV": {"r²SCAN": 1.85, "HSE06": 2.27, "PBEsol": 1.46}, "gap_under_pressure_meV_per_GPa": {"r²SCAN": -19.1, "HSE06": -20.1, "PBEsol": -21.1}}, "lowest_form": {"charge": 1, "net_spin_μB": 0, "structure_in_r²SCAN": {"point_group_within_0.04_Å": "m", "in_words": "One As has 4 Ga at 2.42 to 2.54 Å, and lies 0.22 Å from a site of P, which in the perfect crystal has 4 neighbours at a mean 2.36 Å. A site of P, which in the perfect crystal has 4 neighbours at a mean 2.36 Å, is empty, with 2 Ga at 1.96 to 2.05 Å and 2 Ga at 2.69 Å from its middle. The host's other largest moves are Ga by 0.48 Å, Ga by 0.36 Å, Ga by 0.33 Å and Ga by 0.33 Å.", "nearest_atoms_Å": ["As -1.29 -1.29 0.02", "Ga 0.26 0.26 1.30", "Ga 2.40 2.40 1.30", "Ga -0.05 -2.82 -1.39", "Ga -2.82 -0.05 -1.39", "Ga -2.76 -2.76 1.37", "Ga -0.27 2.85 -1.57", "Ga 2.85 -0.27 -1.57"]}, "Bader_charges_and_volumes_in_r²SCAN": "As -0.76 e and 28.2 Å³; the perfect host's Ga +0.92 e and 14.7 Å³; the perfect host's P -0.92 e and 25.8 Å³", "elastic_dipole_eV": {"r²SCAN": [-2.1, -2.1, 1.4, 0.3, 0.3, -5.0], "HSE06": [-2.0, -2.0, 1.7, 0.3, 0.3, -5.2], "PBEsol": [-2.8, -2.8, -0.2, 0.3, 0.3, -4.1]}, "relaxation_volume_Å3": {"r²SCAN": -1.7, "HSE06": -1.4, "PBEsol": -3.6}, "relaxation_volume_with_the_Fermi_level_at_the_conduction_band_Å3": {"r²SCAN": -4.8, "HSE06": -4.6, "PBEsol": -7.0}}, "saddle": {"charge": 1, "net_spin_μB": 0, "structure_in_r²SCAN": {"point_group_within_0.04_Å": "1", "in_words": "One As has 4 Ga at 2.37 to 2.44 Å, and lies 0.37 Å from a site of P, which in the perfect crystal has 4 neighbours at a mean 2.36 Å. One P lies between the sites, with 1 Ga at 2.30 Å and 3 Ga at 2.65 to 2.74 Å. One Ga has 3 P at 2.30 to 2.39 Å and 1 Ga at 2.63 Å, and lies 0.87 Å from a site of Ga, which in the perfect crystal has 4 neighbours at a mean 2.36 Å. A site of P, which in the perfect crystal has 4 neighbours at a mean 2.36 Å, is empty, with 2 Ga at 2.40 Å, 1 Ga at 2.84 Å and 1 Ga at 3.18 Å from its middle. A site of P, which in the perfect crystal has 4 neighbours at a mean 2.36 Å, is empty, with 1 Ga at 1.90 Å, 1 Ga at 2.15 Å and 2 Ga at 2.42 to 2.43 Å from its middle. The host's other largest moves are Ga by 0.48 Å, Ga by 0.41 Å, P by 0.36 Å and Ga by 0.31 Å.", "nearest_atoms_Å": ["As 1.28 2.67 1.03", "P -0.18 0.15 -0.44", "Ga -0.77 -1.98 0.19", "Ga -2.62 -1.92 2.06", "Ga 2.70 3.92 2.46", "Ga -0.04 1.06 2.20", "Ga 2.41 1.02 -0.27", "P -1.58 -3.22 -1.68", "P 1.11 -3.21 1.01", "Ga -0.32 1.03 -2.93", "Ga -2.68 1.08 -0.55", "Ga -0.21 3.90 -0.45", "Ga 2.83 -2.08 -3.38", "P -1.60 2.64 -1.87"]}, "Bader_charges_and_volumes_in_r²SCAN": "As -0.75 e and 25.6 Å³; P -0.94 e and 28.5 Å³; Ga +0.68 e and 16.8 Å³", "elastic_dipole_eV": {"r²SCAN": [-5.1, 14.7, -4.5, -3.3, 3.1, 3.3], "HSE06": [-5.1, 14.5, -4.3, -3.1, 3.0, 3.1], "PBEsol": [-5.6, 12.3, -5.0, -3.1, 2.3, 2.8]}, "relaxation_volume_Å3": {"r²SCAN": 3.1, "HSE06": 3.1, "PBEsol": 1.0}, "relaxation_volume_with_the_Fermi_level_at_the_conduction_band_Å3": {"r²SCAN": 0.0, "HSE06": -0.1, "PBEsol": -2.3}}, "hop": {"largest_moves_between_its_ends": "P by (-2.8, 0.0, 2.8) Å", "barrier_eV": {"r²SCAN": 2.85, "HSE06": 2.81, "PBEsol": 2.52}, "migration_dipole_eV": {"r²SCAN": [-4.2, 15.6, -3.6, -3.3, 3.1, 3.3], "HSE06": [-4.3, 15.2, -3.6, -3.1, 3.0, 3.1], "PBEsol": [-3.7, 14.2, -3.1, -3.1, 2.3, 2.8]}, "migration_volume_Å3": {"r²SCAN": 4.8, "HSE06": 4.5, "PBEsol": 4.7}, "slopes_of_the_barrier": {"meV_per_%_of_biaxial_strain": {"(0 0 1)": {"r²SCAN": -145, "HSE06": -140, "PBEsol": -133}, "(0 1 0)": {"r²SCAN": 211, "HSE06": 210, "PBEsol": 195}, "(1 0 0)": {"r²SCAN": -156, "HSE06": -154, "PBEsol": -144}}, "meV_per_%_of_strain_under_uniaxial_stress": {"[1 1 0]": {"r²SCAN": -104, "HSE06": -100, "PBEsol": -94}, "[1 -1 0]": {"r²SCAN": -38, "HSE06": -37, "PBEsol": -36}, "[1 0 -1]": {"r²SCAN": 135, "HSE06": 133, "PBEsol": 119}, "[0 1 1]": {"r²SCAN": -43, "HSE06": -44, "PBEsol": -39}, "[0 1 -1]": {"r²SCAN": -110, "HSE06": -107, "PBEsol": -101}, "[1 0 1]": {"r²SCAN": 72, "HSE06": 71, "PBEsol": 71}}}, "classical_rates_with_an_assumed_prefactor_of_1e13_per_s": {"at_400_°C": {"log10_of_hops_per_s": {"r²SCAN": -8.4, "HSE06": -8.1, "PBEsol": -5.9}, "factor_at_1_GPa_of_pressure": {"r²SCAN": 0.6, "HSE06": 0.62, "PBEsol": 0.6}, "range_of_the_methods_in_decades": 2.5}}}, "agreement_of_the_methods": "Each of the defect's volumes and slopes has 3 methods. Of the 14 that aren't close to zero, they agree on every sign, and their range is a median 9% of the largest size.", "series_in_r²SCAN": {"hydrostatic_pressure": {"volume_change_%": [-1.5, 0.0, 1.5], "pressure_GPa": [1.36, 0.0, -1.27], "lowest_form": {"mean_distance_from_As_to_its_4_nearest_Ga_Å": [2.452, 2.465, 2.477], "mean_distance_from_an_empty_site_of_P_to_its_neighbours_Å": [2.308, 2.35, 2.389]}, "saddle": {"mean_distance_from_As_to_its_4_nearest_Ga_Å": [2.384, 2.393, 2.403], "mean_distance_from_an_empty_site_of_P_to_its_neighbours_less_any_that_has_left_its_site_Å": [2.442, 2.466, 2.491]}, "barrier_eV": [2.894, 2.854, 2.814]}, "biaxial_strain_on_(0 0 1)_unless_another_is_named": {"strain_%": [-2.0, -1.0, 0.0, 1.0, 2.0], "stress_GPa": [-3.24, -1.57, 0.0, 1.46, 2.83], "volume_change_per_unit_strain": 1.15, "lowest_form": {"plane": ["(0 0 1)", "(0 0 1)", null, "(0 1 0)", "(0 1 0)"], "mean_distance_from_As_to_its_4_nearest_Ga_Å": [2.452, 2.459, 2.465, 2.477, 2.49], "mean_distance_from_an_empty_site_of_P_to_its_neighbours_Å": [2.315, 2.329, 2.35, 2.386, 2.42]}, "saddle": {"plane": ["(0 1 0)", "(0 1 0)", null, "(1 0 0)", "(1 0 0)"], "mean_distance_from_As_to_its_4_nearest_Ga_Å": [2.378, 2.385, 2.393, 2.4, 2.407], "mean_distance_from_an_empty_site_of_P_to_its_neighbours_less_any_that_has_left_its_site_Å": [2.431, 2.447, 2.466, 2.486, 2.508]}, "barrier_eV": [2.499, 2.681, 2.854, 2.716, 2.57]}, "uniaxial_stress_along_[1 1 0]_unless_another_is_named": {"strain_%": [-1.0, 0.0, 1.0], "stress_GPa": [-1.52, 0.0, 1.45], "volume_change_per_unit_strain": 0.56, "lowest_form": {"direction": ["[1 1 0]", null, "[1 -1 0]"], "mean_distance_from_As_to_its_4_nearest_Ga_Å": [2.465, 2.465, 2.469], "mean_distance_from_an_empty_site_of_P_to_its_neighbours_Å": [2.349, 2.35, 2.367]}, "saddle": {"direction": ["[1 0 -1]", null, "[0 1 -1]"], "mean_distance_from_As_to_its_4_nearest_Ga_Å": [2.39, 2.393, 2.397], "mean_distance_from_an_empty_site_of_P_to_its_neighbours_less_any_that_has_left_its_site_Å": [2.458, 2.466, 2.474]}, "barrier_eV": [2.792, 2.854, 2.774]}}, "run_times": ["r²SCAN relaxation and search for lower states of the perfect supercell, in the DFT code (256 atoms): 176 s on 32 vCPUs (AMD EPYC).", "r²SCAN relaxation and search for lower states, in the DFT code (255 atoms): 273 s on 32 vCPUs (Intel Xeon).", "r²SCAN relaxations and searches for lower states under strain of the perfect supercell, in the DFT code, 8 runs (256 atoms): 316 to 649 s each on 32 vCPUs (AMD EPYC).", "r²SCAN relaxations and searches for lower states under strain, in the DFT code (255 atoms): 2,188 s on 32 vCPUs (AMD EPYC 9755).", "r²SCAN saddle search and search for lower states, in the DFT code (255 atoms): 1,451 s on 32 vCPUs (AMD EPYC).", "r²SCAN saddle searches and searches for lower states under strain, in the DFT code (255 atoms): 7,367 s on 32 vCPUs (Intel Xeon).", "HSE06 relaxation and search for lower states of the perfect supercell, in the DFT code (256 atoms): 56 s on one H200.", "HSE06 relaxation and search for lower states, in the DFT code (255 atoms): 73 s on one H100.", "HSE06 saddle search and search for lower states, in the DFT code (255 atoms): 69 s on one H100.", "PBEsol relaxation and search for lower states of the perfect supercell, in the DFT code (256 atoms): 196 s on 16 vCPUs (AMD EPYC).", "PBEsol relaxation and search for lower states, in the DFT code (255 atoms): 383 s on 16 vCPUs (AMD EPYC 9755).", "PBEsol saddle search and search for lower states, in the DFT code (255 atoms): 443 s on 16 vCPUs (AMD EPYC 9755)."]}